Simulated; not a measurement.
{"material": "amorphous Zr₂Al₂O₇", "defect": "V in place of Zr", "method": "These results are calculated by density functional theory, in the hybrid HSE06 unless a key names another functional. The film is modelled by 6 periodic cells, with no surface, which were chosen from 8 for a low energy and a wide gap. First the learned potential PET-MAD-S 1.6 quenched them from the melt at about 60 K/ps, with springs to keep hot anions from pairing. r²SCAN then aged each by keeping whichever of over 100 local disturbances lowered it, and r²SCAN+rVV10 relaxed it to zero stress. Plain r²SCAN then relaxed its atoms once more. Each site is a random Zr atom of a cell. The film only relaxes about the defect, and isn't melted or annealed with it, so an impurity that was there during growth may be bonded otherwise. Our plane-wave PAW DFT code relaxed each charge at fixed volume and spin, first in r²SCAN (500 eV) from distorted starts and from the neighbouring charges' structures, and then in HSE06 (450 eV) from the best of those, at Γ. Spin–orbit coupling and zero-point motion are left out. Charged cells have Kumagai and Oba's correction, and vertical levels that of Gake et al., both in our own code, with the film's dielectric constants from perturbation theory in r²SCAN, at Γ in one to three of its cells.", "known_error": "In our tests, mostly on vacancies, H and main-group guests in oxides and nitrides, a site's thermodynamic level in HSE06 moved by 0.05 eV in VASP at the same structures (root mean square), by 0.2 in a cell four times as large, and by 0.2 with 60% more starts, which moved a mean of six sites by 0.1. Most hardly moved, and a few by 1 eV or more. Those starts moved HSE06's vertical levels by 0.4 eV, and formation energies in both HSE06 and r²SCAN by 0.2, apart from two sites in Si₃N₄. Where we compared them, HSE06's gaps of such cells lay from about 1.5 eV under measured ones (SiO₂ and AlN) to about 1 over (Nb₂O₅), so whether a level near an edge is in a real film's gap isn't settled.", "check_against_measurements": "In HSE06, eleven vertical levels in amorphous oxides were 0.9 eV from measured absorption, photoemission and detrapping energies (root mean square), which misses our bar of 0.6, though an absorption also has the attraction that these leave out. The error in a change was 1.2 eV, against 2.1 for predicting none. HSE06's thermodynamic levels in two silicate glasses failed against redox potentials in melts: under 80% of pairs were in order, and changes were worse than predicting none. A melt compensates each charge and these cells don't, and the errors follow the defect's charge, by about 1 eV for each unit.", "definitions": "A level is the Fermi level at which two relaxed charges are equal in energy, whatever barrier lies between them. A vertical level keeps the atoms of its first charge, and has no attraction between electron and hole. Each method's edges are its own highest filled and lowest empty levels of the same cell with nothing added. They can be tail states, and they and the film's own traps can lie on the miscoordinated atoms that a fast quench leaves. U is the level at which a charge gains an electron less that at which it loses one. It is given only at sites where every carrier is on or beside the defect, and the spin on the V changes in both steps with no bond between anions made or broken, so its mean needn't be the difference of the mean levels. A carrier counts as spread if under about half of it lies in a sphere of 15 atoms' volume. So small a cell can't hold a shallow, hydrogen-like state. A state with no unpaired electron is spin-restricted. Each method has its own state of each charge, which is the lowest that it found, except that one with a spread carrier has to be 0.7 eV lower to count, and one with a carrier trapped elsewhere 0.5 eV. Charges that weren't tried can be lower, as the film itself can trap further carriers. A bond is any contact within 0.45 Å of the covalent radii's sum that no third atom bridges at over 80°. Formation energies have the Fermi level at the method's own valence edge, and exchange atoms with bcc V and ω-Zr. They leave out what the glass itself gained, where undoing the defect shows a gain. If the V held all the change, its formal valence would be the charge plus 4.", "charges_tried": ["+1", "0", "−1", "−2"], "sites": 6, "levels": [{"charges": "+1/0", "above_valence_edge_in_hse06_ev": {"mean": 1.87, "standard_deviation": 0.26, "sites": 6}, "below_conduction_edge_in_hse06_ev": {"mean": 3.41, "standard_deviation": 0.29, "sites": 6}, "above_valence_edge_by_site_in_hse06_ev": [1.73, 1.82, 1.74, 2.2, 1.54, 2.16], "above_valence_edge_in_r2scan_ev": {"mean": 1.57, "standard_deviation": 0.24, "sites": 6}}, {"charges": "0/−1", "above_valence_edge_in_hse06_ev": {"mean": 2.84, "standard_deviation": 0.4, "sites": 6}, "below_conduction_edge_in_hse06_ev": {"mean": 2.43, "standard_deviation": 0.44, "sites": 6}, "above_valence_edge_by_site_in_hse06_ev": [2.56, 2.78, 2.27, 3.26, 2.85, 3.33], "above_valence_edge_in_r2scan_ev": {"mean": 2.38, "standard_deviation": 0.37, "sites": 6}}, {"charges": "−1/−2", "above_valence_edge_in_hse06_ev": {"mean": 4.45, "standard_deviation": 0.26, "sites": 6}, "below_conduction_edge_in_hse06_ev": {"mean": 0.82, "standard_deviation": 0.36, "sites": 6}, "above_valence_edge_by_site_in_hse06_ev": [4.08, 4.49, 4.33, 4.75, 4.32, 4.75], "above_valence_edge_in_r2scan_ev": {"mean": 3.7, "standard_deviation": 0.23, "sites": 6}}], "vertical_levels": [{"from_charge": "+1", "to_charge": "0", "above_valence_edge_in_hse06_ev": {"mean": 3.23, "standard_deviation": 0.19, "sites": 6}, "below_conduction_edge_in_hse06_ev": {"mean": 2.04, "standard_deviation": 0.26, "sites": 6}, "above_valence_edge_by_site_in_hse06_ev": [3.09, 3.32, 2.99, 3.47, 3.13, 3.39]}, {"from_charge": "0", "to_charge": "+1", "above_valence_edge_in_hse06_ev": {"mean": 0.65, "standard_deviation": 0.31, "sites": 6}, "below_conduction_edge_in_hse06_ev": {"mean": 4.62, "standard_deviation": 0.35, "sites": 6}, "above_valence_edge_by_site_in_hse06_ev": [0.41, 0.57, 0.44, 1.04, 0.39, 1.03]}, {"from_charge": "0", "to_charge": "−1", "above_valence_edge_in_hse06_ev": {"mean": 4.37, "standard_deviation": 0.51, "sites": 6}, "below_conduction_edge_in_hse06_ev": {"mean": 0.9, "standard_deviation": 0.55, "sites": 6}, "above_valence_edge_by_site_in_hse06_ev": [3.81, 4.29, 3.94, 4.54, 4.43, 5.25]}, {"from_charge": "−1", "to_charge": "0", "above_valence_edge_in_hse06_ev": {"mean": 1.52, "standard_deviation": 0.36, "sites": 6}, "below_conduction_edge_in_hse06_ev": {"mean": 3.76, "standard_deviation": 0.42, "sites": 6}, "above_valence_edge_by_site_in_hse06_ev": [1.36, 1.47, 0.97, 2.04, 1.6, 1.66]}, {"from_charge": "−1", "to_charge": "−2", "above_valence_edge_in_hse06_ev": {"mean": 5.76, "standard_deviation": 0.2, "sites": 3}, "below_conduction_edge_in_hse06_ev": {"mean": -0.29, "standard_deviation": 0.24, "sites": 3}, "above_valence_edge_by_site_in_hse06_ev": [5.59, 5.98, null, null, null, 5.72], "notes_on_hse06": ["At 3 of the 6 sites it lies within the conduction band.", "At 3 of the 6 sites there is no value, as a carrier lay away from the defect, the orbital nearest the gap wasn't the defect's, the changed state wasn't found on it, or a calculation failed. The mean leaves such sites out."]}, {"from_charge": "−2", "to_charge": "−1", "above_valence_edge_in_hse06_ev": {"mean": 3.15, "standard_deviation": 0.4, "sites": 6}, "below_conduction_edge_in_hse06_ev": {"mean": 2.12, "standard_deviation": 0.5, "sites": 6}, "above_valence_edge_by_site_in_hse06_ev": [2.58, 3.0, 3.08, 3.6, 3.02, 3.61]}], "u_by_charge_in_hse06_ev": {"0": {"mean": 0.98, "standard_deviation": 0.27, "sites": 6}, "−1": {"mean": 1.61, "standard_deviation": 0.24, "sites": 6}}, "states_in_hse06": [{"charge": "+1", "sites_where_it_is_the_lowest_of_the_charges_tried_somewhere_in_the_gap": 6, "sites_by_unpaired_electrons": {"0": 6}, "bonds_of_the_added_V": {"O": {"mean_number": 5.8, "mean_length_angstrom": 1.91}}, "formation_energy_in_r2scan_ev": {"mean": 2.27, "standard_deviation": 0.59, "sites": 6}}, {"charge": "0", "sites_by_where_its_carriers_lie": {"on or beside the defect": 6}, "sites_where_it_is_the_lowest_of_the_charges_tried_somewhere_in_the_gap": 6, "sites_by_unpaired_electrons": {"1": 6}, "sites_by_element_with_most_spin": {"V": 6}, "spin_on_the_added_V_where_the_state_has_unpaired_electrons": {"mean": 0.98, "standard_deviation": 0.02, "sites": 6}, "bonds_of_the_added_V": {"O": {"mean_number": 5.7, "mean_length_angstrom": 1.96}}, "formation_energy_in_r2scan_ev": {"mean": 3.84, "standard_deviation": 0.38, "sites": 6}}, {"charge": "−1", "sites_by_where_its_carriers_lie": {"on or beside the defect": 6}, "sites_where_it_is_the_lowest_of_the_charges_tried_somewhere_in_the_gap": 6, "sites_by_unpaired_electrons": {"2": 6}, "sites_by_element_with_most_spin": {"V": 6}, "spin_on_the_added_V_where_the_state_has_unpaired_electrons": {"mean": 1.86, "standard_deviation": 0.02, "sites": 6}, "bonds_of_the_added_V": {"O": {"mean_number": 6.0, "mean_length_angstrom": 2.07}}, "formation_energy_in_r2scan_ev": {"mean": 6.21, "standard_deviation": 0.19, "sites": 6}}, {"charge": "−2", "sites_by_where_its_carriers_lie": {"on or beside the defect": 6}, "sites_where_it_is_the_lowest_of_the_charges_tried_somewhere_in_the_gap": 6, "sites_by_unpaired_electrons": {"3": 6}, "sites_by_element_with_most_spin": {"V": 6}, "spin_on_the_added_V_where_the_state_has_unpaired_electrons": {"mean": 2.67, "standard_deviation": 0.04, "sites": 6}, "bonds_of_the_added_V": {"O": {"mean_number": 5.5, "mean_length_angstrom": 2.15}}, "formation_energy_in_r2scan_ev": {"mean": 9.91, "standard_deviation": 0.34, "sites": 6}}], "film": {"cells": 6, "atoms_in_a_cell": {"Al": 20, "O": 70, "Zr": 20}, "atoms_of_all_its_cells_by_number_of_bonds_in_r2scan": {"Al": {"4": 47, "5": 56, "6": 17}, "O": {"2": 7, "3": 295, "4": 111, "5": 7}, "Zr": {"5": 6, "6": 38, "7": 58, "8": 18}}, "density_in_r2scan_rvv10_g_per_cm3": 4.6, "static_dielectric_constant_in_r2scan": 15.85, "electronic_dielectric_constant_in_r2scan": 3.96, "gap_in_hse06_ev": 5.27, "gap_in_r2scan_ev": 4.08, "cells_found_to_trap_one_hole_stably_with_nothing_added_in_hse06": "6 of 6", "level_of_that_hole_above_valence_edge_in_hse06_ev": {"mean": 0.92, "standard_deviation": 0.11, "sites": 6}, "cells_found_to_trap_one_electron_stably_with_nothing_added_in_hse06": "6 of 6", "level_of_that_electron_above_valence_edge_in_hse06_ev": {"mean": 4.69, "standard_deviation": 0.18, "sites": 6}}, "run_times": ["a batch of r²SCAN relaxations in our DFT code, 100 runs (110 atoms): 10 to 387 s each on 16 vCPUs (AMD EPYC).", "a batch of HSE06 relaxations in our DFT code, 36 runs (110 atoms): 24 to 604 s each on 16 vCPUs (AMD EPYC).", "a batch of HSE06 single points in our DFT code, 6 runs (110 atoms): 360 to 505 s each on 16 vCPUs (AMD EPYC)."]}